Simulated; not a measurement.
{"formula": "Sr2Si", "space_group": "Pnma", "property": "point defect", "of": {"defect": "Al on Si's site"}, "method": {"name": "DD-RSH-CAM supercell at one k-point, with the atoms held where r²SCAN left them after a search in PBEsol, and corrected for its size", "program": "VASP 6.6.1, with our DFT code for the band gap and the permittivities, and pydefect 0.10.1 for the correction", "known_error": "Four deep acceptors' levels were 0.4 to 1.2 eV deeper than measured."}, "notes": ["Charges from +1 to −1 were calculated, in a supercell of 48 atoms whose images lie 12.6 Å apart. There, at one mean-value k-point, away from Γ, VASP relaxed nine defect structures with PBEsol, and then, with r²SCAN, the best at each charge that the defect held. A relaxation stops, often at its first step in the second functional, once it is predicted to gain under 4 meV more in the first or 8 meV in the second, and that gain is counted. One that runs out of steps may have up to 50 meV left. The size correction (after Kumagai and Oba) uses a static permittivity of 22 to 26 by axis.", "Each charge's spin was chosen at a k-point that splits degenerate levels, and in PBEsol unless another came close there, so a higher one may be the true one. Only the nearest neighbours are listed, so longer bonds may be left out."], "structure": {"cell": {"a": 8.132, "b": 5.142, "c": 9.58}, "sites": [["Sr", "4c", 0.0187, 0.25, 0.1739], ["Sr", "4c", 0.1506, 0.25, 0.5785], ["Si", "4c", 0.2532, 0.25, 0.8985]], "relaxed_in": "r²SCAN", "starting_structure": "a measured one from the Crystallography Open Database"}, "values": {"host_band_gap_eV": 0.76, "stable_charges": [1, 0, -1], "transition_levels": [{"charges": "+1/0", "above_valence_band_eV": 0.15, "below_conduction_band_eV": 0.61}, {"charges": "0/-1", "above_valence_band_eV": 0.49, "below_conduction_band_eV": 0.27}]}, "ground_state": {"method": "r²SCAN", "program": "our DFT code", "energy_above_hull_meV_per_atom": 0, "magnetic_order": "none"}, "notes_on_the_results": {"notes": ["VASP then ran DD-RSH-CAM on three of the defect's structures and on the perfect cell, with the atoms held. Those are the states that were stable in r²SCAN or might become so, and the hybrid hasn't tested any other charge. The valence-band top is the perfect cell's highest level, moved by r²SCAN's step from its k-point to the true top, and the gap of 0.8 eV is DD-RSH-CAM's by our DFT code. DD-RSH-CAM's share of exact exchange falls from 100% at short range to 8% at long range, which is the inverse of the crystal's electronic permittivity, and is half way between at 0.4 Å.", "As the Fermi level rises through the gap, the defect's charge goes from +1 to 0, then −1. (+1/0) lies 0.15 eV above the valence-band top and 0.61 eV below the conduction-band bottom. (0/−1) lies 0.49 eV above the valence-band top and 0.27 eV below the conduction-band bottom.", "Counting from the valence-band top, the study from r²SCAN's energies, in HSE06's gap of 0.8 eV, has (+1/0) at 0.21 eV; (0/−1) at 0.60 eV. That puts (+1/0) 0.60 eV and (0/−1) 0.22 eV below HSE06's conduction-band bottom.", "At a charge of −1, it has 9 Sr at 3.20 to 3.78 Å, where Si had 9 Sr at 3.18 to 3.83 Å. At a charge of 0, with one unpaired electron and 42% of the atoms' spin on one Al and one Sr, it has 9 Sr at 3.24 to 3.80 Å, where Si had 9 Sr at 3.18 to 3.83 Å. At a charge of +1, with two unpaired electrons, it has 9 Sr at 3.20 to 3.86 Å, where Si had 9 Sr at 3.18 to 3.83 Å.", "The remaining notes are on the crystal's structure and ground state.", "At its size, the gap in r²SCAN is typically 20 to 40% too narrow, by our tests, and can be under half the real one."]}, "run_times": {"this_property": ["Our DFT code, r²SCAN DFPT permittivity and Born charges with their ground state (12 atoms, 108 k-points, further k-points of its own for the field's response): 41 s on 16 vCPUs (AMD EPYC).", "Our DFT code, RPA@r²SCAN dielectric matrix at one q-point with its ground state (12 atoms, 2 k-points, 1,671 empty bands, 150 eV screening cutoff): 59 s on 16 vCPUs (AMD EPYC).", "Our DFT code, DD-RSH-CAM single point (12 atoms, 54 k-points): 67 s on 32 vCPUs (AMD EPYC).", "Our DFT code, DD-RSH-CAM's screened stand-in single point with band energies (12 atoms, 54 k-points, bands at 3 k-points): 1.9 min on 32 vCPUs (AMD EPYC).", "Our DFT code, r²SCAN single point (12 atoms, 24 k-points): 4 s on 4 vCPUs (Intel Xeon 6975P-C).", "Our DFT code, HSE06 single point with band energies (12 atoms, 54 k-points, bands at 3 k-points): 86 s on 32 vCPUs (AMD EPYC).", "Our DFT code, r²SCAN single point with band energies (12 atoms, 54 k-points, bands at 4 k-points): 6 s on 4 vCPUs (AMD EPYC 9R45).", "Our DFT code, r²SCAN DFPT Γ-point phonons, permittivity and Born charges with their ground state (12 atoms, 108 k-points, further k-points of its own for the field's response): 5.6 min on 4 vCPUs (Intel Xeon 6975P-C).", "pydefect, finite-size charge corrections, 11 runs: 2 to 3 s each on 4 vCPUs (AMD EPYC), summing to 27 s.", "Its runs, timed or not, include those on the perfect crystal, and the semilocal search for the defect's structures."]}}